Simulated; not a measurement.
{"formula": "La2Si2O7", "space_group": "P2_1/c", "property": "large polarons", "method": {"name": "r²SCAN, by Fröhlich's model and Feynman's solution of it, from the band masses, the Born charges and the vibrations at Γ", "program": "dft", "known_error": "In our tests on six simple semiconductors and halides, the electrons' coupling lay within 20% of the value that follows from measurements in five (listed by Devreese, arXiv:cond-mat/0004497) and was half of it in CuCl (whose measured phonon we took from memory), and holes, edges of d or f bands and compounds of Pb, Bi or Po weren't tested."}, "notes": ["Masses are in electron masses, at the polar phonons' energy from each band edge, and α is the Fröhlich coupling. The model leaves out short-range forces, which can trap a carrier whatever its α.", "Here k is in the reciprocal vectors of the cell that is given.", "The remaining notes are on the crystal's structure and ground state.", "A crystal with this formula and space group has been made, but this one began from another, predicted structure, and needn't have the same arrangement of atoms.", "The gap in r²SCAN is typically 20 to 30% too narrow, by our tests."], "caution": "The crystal's structure or ground state is in some doubt; see the notes after the results.", "structure": {"cell": {"a": 4.713, "b": 11.574, "c": 5.885, "beta": 95.57}, "sites": [["La", "4e", 0.3769, 0.1478, 0.5942], ["Si", "4e", 0.1382, 0.6086, 0.3656], ["O", "2a", 0, 0, 0], ["O", "4e", 0.1194, 0.1938, 0.2323], ["O", "4e", 0.2839, 0.5556, 0.1463], ["O", "4e", 0.3681, 0.6773, 0.5384]], "relaxed_in": "r²SCAN", "starting_structure": "a calculated one from the Open Quantum Materials Database"}, "values": {"electron_frohlich_coupling": 2.92, "electron_polaron_binding_meV": 185, "electron_polaron_mass_m_e": 1.3, "hole_frohlich_coupling": 5.84, "hole_polaron_binding_meV": null, "hole_polaron_mass_m_e": null, "mean_longitudinal_polar_phonon_meV": 61}, "ground_state": {"method": "r²SCAN", "program": "dft", "energy_above_hull_meV_per_atom": 57, "magnetic_order": "none"}, "notes_on_the_results": {"notes": ["ε∞ is 3.21 and ε₀ is 11.3, and 1/ε∞ − 1/ε₀, as a mean over directions, is 0.222. The longitudinal polar modes that screen most lie between 30 and 131 meV. One mean stands for them only roughly.", "Electrons, at Γ: the conductivity mass is 0.70, and α uses ⟨√m⟩² = 0.70. Summed over the polar modes, α is 2.92, and with a mean phonon of 61 meV the length √(ħ/2mω) is 9.4 Å. The polaron is bound by 185 meV, and its mass is 1.3.", "Holes, at the zone-boundary point k = (0.5, 0, 0): the conductivity mass is 2.8, and α uses ⟨√m⟩² = 2.8. Summed over the polar modes, α is 5.84, and with a mean phonon of 61 meV the length √(ħ/2mω) is 4.7 Å. The polaron is bound by 395 meV, and its mass is 17. The polaron's binding and mass count as no value, since so strongly coupled a carrier may well trap itself and hop, which a large polaron's model doesn't describe. Another valley at Γ, 0.09 eV further from the gap, is left out.", "The remaining notes are on the crystal's structure and ground state.", "The crystal lies 57 meV per atom above another structure of this formula, in space group P4_1."]}, "run_times": {"this_property": ["r²SCAN DFPT Γ-point phonons, permittivity and Born charges with their ground state (22 atoms, 30 k-points, further k-points of its own for the field's response): 48 s on 16 vCPUs (AMD EPYC).", "r²SCAN single point with band energies, 4 runs (22 atoms, 30 k-points): from 7 s (bands at 22 k-points) to 18 s (bands at 105 k-points) on 16 vCPUs (AMD EPYC), summing to 53 s.", "r²SCAN single point with band energies (22 atoms, 30 k-points, bands at 17 k-points): 16 s on 4 vCPUs (AMD EPYC).", "Together these used 28 vCPU-minutes."]}}